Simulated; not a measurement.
{"formula": "CuAuAl2S4", "space_group": "I-42m", "property": "lattice thermal conductivity", "of": {"temperature_K": 300}, "method": {"name": "the phonons' Boltzmann equation by relaxation times, with three-phonon and isotope scattering, and wave-like tunnelling between branches, on forces from r²SCAN", "program": "The DFT code and phono3py 4.13, with our own scripts for the force constants", "known_error": "In our tests near 300 K, some in PBEsol, crystals that were too anharmonic for this method or had imaginary modes came out at 0.3 to 4 times the measured value."}, "notes": ["Cu and Au are ordered here on sites with like surroundings, over which a real sample may mix them at random. The conductivity is the ordered model's. Scattering by disorder is left out, so the disordered alloy's may be several times lower, above all where it mixes unlike masses.", "Wavevectors q are in the reciprocal axes of the conventional cell.", "The values leave out spin–orbit coupling.", "The remaining notes are on the crystal's structure and ground state.", "r²SCAN puts Cu's and Ag's filled d levels too high, so such a compound's gap is typically 0.6 to 1.1 eV too narrow, and can close."], "caution": "Some of these results are doubtful; see the notes after them.", "structure": {"cell": {"a": 5.324, "c": 11.023}, "sites": [["Cu", "2a", 0, 0, 0], ["Au", "2b", 0, 0, 0.5], ["Al", "4d", 0, 0.5, 0.25], ["S", "8i", 0.234, 0.234, 0.1338]], "relaxed_in": "r²SCAN", "starting_structure": "a calculated one from the Alexandria database"}, "values": {"conductivity_W_per_m_K": null}, "ground_state": {"method": "r²SCAN", "program": "dft", "energy_above_hull_meV_per_atom": 99, "magnetic_order": "none"}, "notes_on_the_results": {"notes": ["The conductivity isn't settled, since the fitted force constants give imaginary phonons, among them a long sound wave of 5i cm⁻¹ at q = (0, 0, 1/5) (in the Brillouin zone of I-42m), moving the atoms mostly perpendicular to c, with 67% of its kinetic energy on Au and 18% on S, which may be the fit's error or a real instability.", "With the imaginary modes simply left out, phono3py gives 0.98 W/(m K) at 300 K, as a mean over directions, with principal values from 0.41 to 1.3. That is by relaxation times and tunnelling, and without four-phonon scattering. It may be far off, and counts as no value. In our test in DFT, five real crystals with modes of up to 110i cm⁻¹ came out at 0.3 to 1.9 times their measured conductivities.", "In its harmonic spectrum, by frozen waves, a mode at Γ or on the zone's boundary is too soft, beside the calculation's noise, to be sure of its frequency or that it's real."]}, "run_times": {"this_property": ["Drawing of randomly displaced supercells: 1 s on 4 vCPUs (Intel Xeon).", "r²SCAN single point, 70 runs: from 4 s (24 atoms, 32 k-points) to 17 s (40 atoms, 24 k-points) on 16 vCPUs, summing to 10 min.", "r²SCAN single point, 74 runs: from 10 s (24 atoms, 9 k-points) to 30 s (32 atoms, 12 k-points) on 4 vCPUs (Intel Xeon), summing to 22 min.", "r²SCAN DFPT permittivity and Born charges with their ground state (8 atoms, 147 k-points, further k-points of its own for the field's response): 10 s on 16 vCPUs (AMD EPYC).", "phono3py, harmonic phonons, after a fit of force constants to given forces (8 atoms, 1,210 q-points): 20 s on 16 vCPUs (Intel Xeon).", "phono3py, phonon Boltzmann transport by relaxation times with three-phonon scattering, after a fit of force constants to given forces (8 atoms, 1,210 q-points): 66 s on 16 vCPUs (Intel Xeon).", "Together these used 4.5 vCPU-hours."]}}